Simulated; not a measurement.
{"formula": "Ti2CoCu", "space_group": "Fm-3m", "property": "magnetocrystalline anisotropy and orbital moments", "method": {"name": "r²SCAN with spin–orbit coupling, by second variation with a local stand-in for r²SCAN's exchange–correlation kernel in the spins' response", "program": "dft", "known_error": "We haven't tested its orbital moments against measurements."}, "notes": ["Orbital moments are means over a site's atoms, within atomic spheres, in second variation, and positive where parallel to the atom's spin.", "The finest k-mesh has 729 points, with 44 empty bands and a smearing of 0.1 eV.", "The remaining notes are on the crystal's structure and ground state.", "r²SCAN puts the magnetic metals Cr, Fe and Co too low in energy beside many of their compounds, so one that has been made can seem unstable, most of all where that element is among its competing phases.", "r²SCAN can give a metal moments that are too large, or that the real one lacks, and can choose the wrong order."], "structure": {"cell": {"a": 6.059}, "sites": [["Ti", "8c", 0.25, 0.25, 0.25], ["Co", "4a", 0, 0, 0], ["Cu", "4b", 0.5, 0.5, 0.5]], "relaxed_in": "r²SCAN", "starting_structure": "a calculated one from the Alexandria database"}, "values": {"anisotropy_constant_MJ_per_m3": null, "orbital_moments_μB": {"spins along a": {"Ti": -0.008, "Co": 0.048, "Cu": 0.005}}}, "ground_state": {"method": "r²SCAN", "program": "dft", "energy_above_hull_meV_per_atom": 60, "magnetic_order": "ferrimagnetic"}, "notes_on_the_results": {"notes": ["Spin–orbit coupling is added to the collinear state by second variation. In r²SCAN the spin moments within atomic spheres are Ti −0.49, Co 1.56, Cu −0.08 μB.", "The crystal and its order are cubic, so to second order in the coupling no direction is favoured. The fourth-order constant that is left isn't calculated. In a metal it is usually some hundredths of a MJ/m³, but can be much more where an atom has a large orbital moment."]}, "run_times": {"this_property": ["r²SCAN single point with force-theorem magnetic anisotropy (4 atoms, 9×9×9 k-mesh, spin-polarised): 29 s on 4 vCPUs (Intel Xeon)."]}}